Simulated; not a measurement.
{"formula": "Cs2RbMo3F12", "space_group": "R-3m", "property": "relaxed structure and formation energy", "method": {"name": "r²SCAN+U (U = 2.7 eV on Mo)", "program": "dft", "known_error": "On oxides and halides with a U in our tests, it missed measured formation enthalpies by 0.03 eV per atom and volumes by 1% on average. Its competing phases and elements may have used any of our builds. Put on one zero, their energies agreed within 0.13 meV per atom in nine of ten, but about one magnetic run in fifty ended in another state."}, "notes": ["The hull is built from a list of measured and predicted phases of these elements, in the same method. Most of those were relaxed by a learned potential and then loosely by DFT, which in a few left the potential's cell as it was.", "The energies of the metals with a U, and of O₂, F₂ and Cl₂, each have a shift that is fitted to measured formation enthalpies.", "In our tests on fluorides of Cr and Co, the method favoured the metal's higher valence by about 0.2 eV per metal atom, which bears on the energy above the hull.", "A label such as F1 counts that element's sites, in the structure's order.", "The formation energy is relative to bcc Cs, bcc Rb, Mo's fitted energy and F₂'s fitted energy.", "Our list of phases has no other structure of this formula, so none was compared.", "The gap in r²SCAN+U may be too narrow, but a U on Mo or W can also open a gap in a crystal that is really a metal.", "r²SCAN+U can choose the wrong magnetic order, or give one to a crystal that really has none."], "caution": "Some of these results are doubtful; see the notes after them.", "values": {"formation_energy_eV_per_atom": -2.918, "energy_above_hull_meV_per_atom": 8, "band_gap_eV": 3.58, "gap_is_direct": false, "least_direct_gap_eV": 3.6, "density_g_per_cm3": 4.22, "volume_Å3_per_atom": 18.95, "magnetic_order": "ferrimagnetic", "kind_of_order_is_decided_in_this_method": false, "net_moment_μB_per_formula_unit": 3.0, "dimensions_of_bonding": 3, "is_polar": false, "nearest_neighbours_Å": {"Mo–F": 2.02, "Rb–F": 2.83, "Cs–F": 2.91}, "neighbours": {"Cs": "6 F (3 at 2.91 and 3 at 3.37 Å) [distorted CsF₆ trigonal prism; 3 more F at 3.81 Å]", "Rb": "12 F (6 at 2.83 and 6 at 3.38 Å)", "Mo": "6 F (2 at 2.02 and 4 at 2.09 Å) [MoF₆ octahedron, angles 85 to 95°]", "F1": "2 Mo at 2.09 Å (139° apart), 1 Cs at 3.37 Å and 1 Rb at 3.38 Å", "F2": "1 Mo at 2.02 Å, 1 Rb at 2.83 Å and 1 Cs at 2.91 Å"}, "shortest_distances_of_other_pairs_Å": {"Mo–Mo": 3.91, "Rb–Mo": 3.93}, "lowest_mixture_of_other_formulas": [{"formula": "CsMoF4", "space_group": "P2_1/c", "share_of_atoms": 0.667, "formation_energy_eV_per_atom": -2.93, "structure_is_from": "Alexandria"}, {"formula": "Rb2MoF5", "space_group": "Pnma", "share_of_atoms": 0.222, "formation_energy_eV_per_atom": -2.977, "structure_is_from": "Alexandria"}, {"formula": "MoF3", "space_group": "R-3c", "share_of_atoms": 0.111, "formation_energy_eV_per_atom": -2.795, "structure_is_from": "the Materials Project"}], "energy_above_that_mixture_meV_per_atom": 8}, "structure": {"cell": {"a": 7.82, "c": 19.324}, "sites": [["Cs", "6c", 0, 0, 0.3813], ["Rb", "3a", 0, 0, 0], ["Mo", "9d", 0.5, 0, 0.5], ["F", "18h", 0.1308, 0.8692, 0.1489], ["F", "18h", 0.1448, 0.8552, 0.7298]], "relaxed_in": "r²SCAN+U (U = 2.7 eV on Mo)", "before_relaxation": {"source": "a calculated one from the Alexandria database", "space_group": "R-3m", "cell": {"a": 8.032, "c": 19.826}, "sites": [["Cs", "6c", 0, 0, 0.3748], ["Rb", "3a", 0, 0, 0], ["Mo", "9d", 0.5, 0, 0.5], ["F", "18h", 0.1289, 0.8711, 0.1527], ["F", "18h", 0.1487, 0.8513, 0.73]]}}, "notes_on_the_results": {"notes": ["DFT reaches this structure both by itself and after a learned potential has taken the relaxation's first steps. No distortion of lower symmetry was looked for, except any that an order of spins or orbitals brings, so the crystal may be unstable against one.", "The lowest orders that were compared lie within 1 meV per magnetic atom of each other, so in this method the crystal would order only below about 10 K, if at all, unless other pairs of spins couple more strongly.", "Through its 6 F, Mo shares corners with 4 Mo (Mo–F–Mo 139°). That count leaves out Cs and Rb.", "The magnetic order is undecided, since the lowest states are too close to rank with confidence.", "The gap depends on the order: in r²SCAN+U and on the same k-points, another state, with opposed spins and no net moment, has a gap that is 0.30 eV wider.", "Occupations of the d shells' natural orbitals, out of 1 for each spin, with U = 2.7 eV on Mo: Mo, majority 0.98 × 3, 0.25, 0.20 and minority 0.22, 0.18, 0.10 × 2, 0.07.", "The band gap is indirect, from the zone-boundary point k = (0, 0.5, 1) to Γ. Both edges of the gap belong to the majority spin. The least direct gap within one spin lies at Γ. Here k is in the reciprocal axes of the conventional cell."]}, "run_times": {"relaxation_and_ground_state": ["The learned potential PET-MAD, first guess at the structure, which DFT may not use (18 atoms): 9 s on 4 vCPUs (AMD EPYC).", "r²SCAN+U single point, 8 runs: from 8 s (18 atoms, 16 k-points, light settings) to 34 s (36 atoms, 16 k-points, spin-polarised, light settings) on 4 vCPUs (Intel Xeon), summing to 2.7 min.", "r²SCAN+U single point, 6 runs (spin-polarised): from 14 s (36 atoms, 16 k-points, light settings) to 67 s (36 atoms, 64 k-points) on 16 vCPUs, summing to 2.5 min.", "r²SCAN+U relaxation (18 atoms, 3×3×3 k-mesh, spin-polarised, 6 steps): 17 s on 16 vCPUs (Intel Xeon).", "r²SCAN+U relaxation (18 atoms, 16 k-points, spin-polarised, 6 steps): 28 s on 4 vCPUs (Intel Xeon).", "r²SCAN+U single point with band energies, 2 runs (18 atoms, 128 k-points, spin-polarised): 30 s (bands at 21 k-points) and 35 s (bands at 86 k-points) on 16 vCPUs (Intel Xeon).", "Together these used 76 vCPU-minutes."]}}